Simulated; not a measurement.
{"formula": "AcNi3Cu2", "space_group": "P6/mmm", "property": "Bader charges", "method": {"name": "r²SCAN, with Bader's analysis of the density", "program": "our DFT code", "known_error": "In our tests on over 100 crystals, our DFT code's and VASP's mean charges of an element differed by 0.01 e in the median, and by about 0.3 e at most, in perchlorates, where our DFT code's match a calculation with all the electrons."}, "notes": ["A Bader charge is not an oxidation state: in a salt it's usually smaller, and in an alloy it also counts how the atoms share the space.", "Our own script averages the atoms' charges, and gives any maximum of the density on a bond between two like atoms of a non-metal or metalloid to those atoms.", "Electrons between the atoms, as in an electride, count as an atom's unless the density has a maximum there.", "The values leave out spin–orbit coupling."], "structure": {"cell": {"a": 5.157, "c": 3.922}, "sites": [["Ac", "1a", 0, 0, 0], ["Ni", "3g", 0.5, 0, 0.5], ["Cu", "2c", "1/3", "2/3", 0]], "relaxed_in": "r²SCAN", "starting_structure": "a calculated one from the Alexandria database"}, "values": {"mean_charges_e": {"Ac": 1.59, "Ni": -0.36, "Cu": -0.26}, "mean_basin_volumes_Å3": {"Ac": 22.1, "Ni": 14.1, "Cu": 13.0}}, "ground_state": {"method": "r²SCAN", "program": "our DFT code", "energy_above_hull_meV_per_atom": 0, "magnetic_order": "none"}, "run_times": {"this_property": ["Our DFT code, r²SCAN single point with Bader charges (6 atoms, 1,300 k-points): 35 s on 4 vCPUs (Intel Xeon)."]}}